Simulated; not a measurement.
{"formula": "K3GeSe3", "space_group": "C2/m", "property": "infrared spectrum", "method": {"name": "r²SCAN+rVV10, from the harmonic vibrations at Γ and the Born charges, with the response to a field in r²SCAN", "program": "dft", "known_error": "In our tests of r²SCAN on 200 measured infrared and Raman lines of 41 crystals, half of the frequencies were within 1.6% and nine in ten within 7%, soft ones worst, but no intensity was compared with a measurement."}, "notes": ["By symmetry, the optical modes are 10Ag + 8Bg, seen in Raman spectra alone; and 9Au + 12Bu, seen in infrared spectra alone.", "Only a few kinds of bond are examined in naming a mode's motion, so it may also stretch others.", "The lines are at their harmonic, transverse frequencies. Stability away from Γ wasn't calculated. Intensities are areas, averaged over directions and for a mole of the formula as it's written. A relative one has the largest as 100, and is null where symmetry forbids the line. Brackets give the direction of the field that is absorbed. Only the main shares of the kinetic energy are given.", "The remaining notes are on the crystal's structure and ground state.", "The gap in r²SCAN+rVV10 is typically 20 to 30% too narrow, by our tests."], "caution": "Some of these results are doubtful; see the notes after them.", "values": {"infrared_active_lines": 21, "strongest_line_cm-1": 271, "its_intensity_km_per_mol": 157, "total_intensity_km_per_mol": 884, "highest_polar_longitudinal_frequency_cm-1": 298, "lines": [{"frequency_cm-1": 50, "symmetry": "Bg", "relative_intensity": null, "raman_active": true, "kinetic_energy": "Se 85%", "motion": "turns Ge₂Se₆ groups"}, {"frequency_cm-1": 54, "symmetry": "Au (∥ b)", "relative_intensity": 0, "raman_active": false, "kinetic_energy": "Se 54%, K 42%", "motion": "bends Ge₂Se₆ groups"}, {"frequency_cm-1": 56, "symmetry": "Bu (⊥ b)", "relative_intensity": 17, "raman_active": false, "kinetic_energy": "K 89%"}, {"frequency_cm-1": 67, "symmetry": "Au (∥ b)", "relative_intensity": 4, "raman_active": false, "kinetic_energy": "K 51%, Se 46%"}, {"frequency_cm-1": 70, "symmetry": "Bg", "relative_intensity": null, "raman_active": true, "kinetic_energy": "Se 78%, K 21%", "motion": "turns Ge₂Se₆ groups"}, {"frequency_cm-1": 70, "symmetry": "Ag", "relative_intensity": null, "raman_active": true, "kinetic_energy": "Se 82%", "motion": "turns Ge₂Se₆ groups"}, {"frequency_cm-1": 78, "symmetry": "Bu (⊥ b)", "relative_intensity": 0, "raman_active": false, "kinetic_energy": "Se 80%, K 18%", "motion": "bends Ge₂Se₆ groups"}, {"frequency_cm-1": 80, "symmetry": "Bg", "relative_intensity": null, "raman_active": true, "kinetic_energy": "K 81%, Se 19%"}, {"frequency_cm-1": 82, "symmetry": "Au (∥ b)", "relative_intensity": 0, "raman_active": false, "kinetic_energy": "Se 68%, K 32%", "motion": "bends Ge₂Se₆ groups"}, {"frequency_cm-1": 87, "symmetry": "Bg", "relative_intensity": null, "raman_active": true, "kinetic_energy": "Se 74%, K 15%", "motion": "bends Ge₂Se₆ groups"}, {"frequency_cm-1": 89, "symmetry": "Bu (⊥ b)", "relative_intensity": 11, "raman_active": false, "kinetic_energy": "K 82%, Se 17%"}, {"frequency_cm-1": 93, "symmetry": "Ag", "relative_intensity": null, "raman_active": true, "kinetic_energy": "Se 75%, K 22%", "motion": "bends Ge₂Se₆ groups"}, {"frequency_cm-1": 94, "symmetry": "Au (∥ b)", "relative_intensity": 40, "raman_active": false, "kinetic_energy": "K 86%"}, {"frequency_cm-1": 97, "symmetry": "Ag", "relative_intensity": null, "raman_active": true, "kinetic_energy": "K 74%, Se 25%"}, {"frequency_cm-1": 99, "symmetry": "Bg", "relative_intensity": null, "raman_active": true, "kinetic_energy": "K 84%"}, {"frequency_cm-1": 101, "symmetry": "Au (∥ b)", "relative_intensity": 0, "raman_active": false, "kinetic_energy": "K 71%, Se 27%"}, {"frequency_cm-1": 102, "symmetry": "Bu (⊥ b)", "relative_intensity": 10, "raman_active": false, "kinetic_energy": "K 44%, Se 37%, Ge 19%"}, {"frequency_cm-1": 105, "symmetry": "Bu (⊥ b)", "relative_intensity": 5, "raman_active": false, "kinetic_energy": "K 47%, Ge 29%, Se 24%"}, {"frequency_cm-1": 109, "symmetry": "Ag", "relative_intensity": null, "raman_active": true, "kinetic_energy": "Se 55%, K 43%"}, {"frequency_cm-1": 113, "symmetry": "Bu (⊥ b)", "relative_intensity": 52, "raman_active": false, "kinetic_energy": "K 75%, Se 24%"}, {"frequency_cm-1": 115, "symmetry": "Au (∥ b)", "relative_intensity": 2, "raman_active": false, "kinetic_energy": "K 62%, Se 30%"}, {"frequency_cm-1": 117, "symmetry": "Bu (⊥ b)", "relative_intensity": 22, "raman_active": false, "kinetic_energy": "K 61%, Se 30%"}, {"frequency_cm-1": 120, "symmetry": "Ag", "relative_intensity": null, "raman_active": true, "kinetic_energy": "Se 59%, K 33%", "motion": "bends Ge₂Se₆ groups"}, {"frequency_cm-1": 122, "symmetry": "Ag", "relative_intensity": null, "raman_active": true, "kinetic_energy": "K 64%, Se 35%"}, {"frequency_cm-1": 128, "symmetry": "Bu (⊥ b)", "relative_intensity": 24, "raman_active": false, "kinetic_energy": "K 84%"}, {"frequency_cm-1": 130, "symmetry": "Au (∥ b)", "relative_intensity": 37, "raman_active": false, "kinetic_energy": "K 55%, Se 43%"}, {"frequency_cm-1": 135, "symmetry": "Bg", "relative_intensity": null, "raman_active": true, "kinetic_energy": "Se 67%, Ge 18%, K 16%", "motion": "bends Ge₂Se₆ groups"}, {"frequency_cm-1": 136, "symmetry": "Ag", "relative_intensity": null, "raman_active": true, "kinetic_energy": "K 55%, Se 34%"}, {"frequency_cm-1": 150, "symmetry": "Au (∥ b)", "relative_intensity": 16, "raman_active": false, "kinetic_energy": "K 74%, Se 25%"}, {"frequency_cm-1": 150, "symmetry": "Bu (⊥ b)", "relative_intensity": 30, "raman_active": false, "kinetic_energy": "K 87%"}, {"frequency_cm-1": 156, "symmetry": "Bg", "relative_intensity": null, "raman_active": true, "kinetic_energy": "K 74%, Se 26%"}, {"frequency_cm-1": 159, "symmetry": "Bu (⊥ b)", "relative_intensity": 52, "raman_active": false, "kinetic_energy": "K 54%, Se 35%"}, {"frequency_cm-1": 188, "symmetry": "Ag", "relative_intensity": null, "raman_active": true, "kinetic_energy": "Se 82%, Ge 16%", "motion": "stretches Ge–Ge"}, {"frequency_cm-1": 216, "symmetry": "Bu (⊥ b)", "relative_intensity": 43, "raman_active": false, "kinetic_energy": "Se 74%, Ge 24%", "motion": "stretches Ge–Se symmetrically"}, {"frequency_cm-1": 271, "symmetry": "Bu (⊥ b)", "relative_intensity": 100, "raman_active": false, "kinetic_energy": "Ge 61%, Se 38%", "motion": "stretches Ge–Se antisymmetrically"}, {"frequency_cm-1": 274, "symmetry": "Ag", "relative_intensity": null, "raman_active": true, "kinetic_energy": "Ge 63%, Se 36%", "motion": "stretches Ge–Se antisymmetrically"}, {"frequency_cm-1": 276, "symmetry": "Bg", "relative_intensity": null, "raman_active": true, "kinetic_energy": "Ge 63%, Se 37%", "motion": "stretches Ge–Se antisymmetrically"}, {"frequency_cm-1": 281, "symmetry": "Au (∥ b)", "relative_intensity": 97, "raman_active": false, "kinetic_energy": "Ge 61%, Se 38%", "motion": "stretches Ge–Se antisymmetrically"}, {"frequency_cm-1": 299, "symmetry": "Ag", "relative_intensity": null, "raman_active": true, "kinetic_energy": "Ge 81%, Se 19%", "motion": "stretches Ge–Se symmetrically"}]}, "structure": {"cell": {"a": 9.008, "b": 12.758, "c": 8.384, "beta": 116.49}, "sites": [["K", "4e", 0.25, 0.25, 0], ["K", "4h", 0, 0.1617, 0.5], ["K", "4i", 0.2887, 0, 0.3189], ["Ge", "4i", 0.3835, 0, 0.8483], ["Se", "4i", 0.1286, 0, 0.8673], ["Se", "8j", 0.0986, 0.3484, 0.3032]], "relaxed_in": "r²SCAN+rVV10", "starting_structure": "a calculated one from the Materials Project"}, "ground_state": {"method": "r²SCAN+rVV10", "program": "dft", "energy_above_hull_meV_per_atom": 0, "magnetic_order": "none"}, "notes_on_the_results": {"notes": ["The second strongest line, at 281 cm⁻¹, is 97% as strong as the strongest, so a small error could make them change places.", "The Born charges, as means over directions and each element's atoms, are 1.16 for K, 1.96 for Ge and −1.81 for Se. A line's dipole needn't follow from the mean Born charges, since their principal values run from 0.79 to 1.57 for K and from −2.77 to −1.30 for Se.", "The remaining notes are on the crystal's structure and ground state.", "Learned potentials relaxed some other structures of this formula and put them higher, and DFT didn't calculate them, so one may still be lower."]}, "run_times": {"this_property": ["r²SCAN+rVV10 finite-difference Γ-point phonons with their ground state (14 atoms, 36 k-points): 1.8 min on 16 vCPUs (AMD EPYC).", "r²SCAN DFPT permittivity and Born charges with their ground state (14 atoms, 36 k-points, further k-points of its own for the field's response): 30 s on 16 vCPUs (AMD EPYC).", "Together these used 37 vCPU-minutes."]}}